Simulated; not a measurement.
{"formula": "Bi6ZnO8(SO4)2", "space_group": "C2", "property": "surface energy and band edges", "of": {"face": "(1 0 0)", "termination": "O, with O at 1.14 Å beneath it as cut"}, "method": {"name": "r²SCAN on a slab, with HSE06 for the band edges that are marked so", "program": "dft", "known_error": "In our tests on ten faces, ionisation energies were on average 0.4 eV off in HSE06 and 0.8 in r²SCAN, and up to 1.1 and 1.7 too low (MgO), and seven faces' affinities 0.3 and 0.4 eV off on average, and up to 0.9 and 1.2; the surface energy is untested."}, "notes": ["The band edges are the crystal's own, and leave out the face's states in the gap.", "The cut isn't flat, but goes round some atoms.", "The slab is bare and stoichiometric. A learned potential (PET-OMat) chose its cut and starting positions, from which r²SCAN relaxed it, with its middle held. A reconstruction may have been missed.", "The remaining notes are on the crystal's structure and ground state.", "With spin–orbit coupling a gap in r²SCAN is usually too narrow, so it needn't be nearer the real one than the gap without."], "caution": "Some of these results are doubtful; see the notes after them.", "structure": {"cell": {"a": 15.268, "b": 5.613, "c": 11.163, "beta": 130.96}, "sites": [["Bi", "4c", 0.0208, 0, 0.6933], ["Bi", "4c", 0.1546, 0.5049, 0.6464], ["Bi", "4c", 0.16, 0.5799, 0.9946], ["Zn", "2a", 0, 0.0087, 0], ["S", "4c", 0.1507, 0.4595, 0.2906], ["O", "2b", 0, 0.2734, 0.5], ["O", "2b", 0, 0.7549, 0.5], ["O", "4c", 0.0696, 0.4878, 0.3207], ["O", "4c", 0.0909, 0.9307, 0.9482], ["O", "4c", 0.1167, 0.2433, 0.1903], ["O", "4c", 0.1381, 0.6706, 0.199], ["O", "4c", 0.163, 0.7319, 0.8139], ["O", "4c", 0.1727, 0.2353, 0.8168], ["O", "4c", 0.2288, 0.9341, 0.5624]], "relaxed_in": "r²SCAN", "starting_structure": "a guess, made by putting other elements into another crystal's structure, and relaxing or resizing it with learned potentials", "slab": {"atoms": 75, "thickness_A": 17.3, "surface_cell": {"a": 5.61, "b": 11.16, "gamma": 90.0}}}, "values": {"surface_energy_J_per_m2": 0.49, "ionisation_energy_eV": 6.06, "electron_affinity_eV": 2.58, "ionisation_energy_hse06_eV": 6.57, "electron_affinity_hse06_eV": 2.34, "gap_at_face_eV": 3.2, "empty_surface_states_below_conduction_bottom_eV": 0.28, "tensile_surface_stress_averaged_over_directions_N_per_m": 0.9, "outer_atoms_move_out_from_slab_middle_A": {"O": -0.1}}, "ground_state": {"method": "r²SCAN", "program": "dft", "energy_above_hull_meV_per_atom": 0, "magnetic_order": "none"}, "notes_on_the_results": {"notes": ["Relaxing moves O atoms by up to 1.1 Å, so the values are of a face that has rearranged, and may no longer end as it was cut.", "The cut breaks 3.2 Bi–O (2.16 Å) bonds per nm², besides 16.0 Bi–O (2.85 to 3.06 Å) contacts, for the two new faces together.", "The values leave out spin–orbit coupling, which takes the crystal's gap from 3.48 to 3.11 eV, and can move both band edges.", "The remaining notes are on the crystal's structure and ground state.", "Without spin–orbit coupling, a wide gap in r²SCAN of an oxide of Bi is typically within about 10% of the measured edge of absorption."]}, "run_times": {"this_property": ["The learned potential PET-OMat, first guess at the structure, which DFT may not use (25 atoms): 15 s on 4 vCPUs (Intel Xeon).", "The learned potential PET-OMat, screening and relaxations of candidate slabs, 3 runs (at most 128 atoms): from 5.0 min (1 face) to 11 min (15 faces) on 16 vCPUs (AMD EPYC), summing to 21 min.", "r²SCAN relaxation in a fixed cell, 6 runs (6 k-points, cell with vacuum): from 56 s (50 atoms, 9 steps) to 2.1 min (75 atoms, 8 steps) on 16 vCPUs (Intel Xeon), summing to 8.6 min.", "r²SCAN single point, 11 runs (cell with vacuum): from 19 s (50 atoms, 6 k-points) to 1.7 min (75 atoms, 12 k-points) on 16 vCPUs (Intel Xeon), summing to 8.4 min.", "r²SCAN single point, 3 runs (25 atoms): from 67 s (36 k-points) to 84 s (48 k-points) on 4 vCPUs (Intel Xeon), summing to 3.6 min.", "r²SCAN single point with band energies, 3 runs (75 atoms, cell with vacuum): from 2.3 min (8 k-points, bands at 18 k-points) to 3.6 min (12 k-points, bands at 29 k-points) on 16 vCPUs (Intel Xeon), summing to 8.2 min.", "r²SCAN single point with band energies (25 atoms, 24 k-points, bands at 1 k-point): 45 s on 4 vCPUs (Intel Xeon).", "HSE06 single point with band energies (25 atoms, 24 k-points, bands at 2 k-points): 69 s on 16 vCPUs (Intel Xeon).", "HSE06 single point, 3 runs (50 atoms, 6 k-points, cell with vacuum): 2.3 to 3.1 min each on 16 vCPUs (Intel Xeon), summing to 8.2 min.", "Together these used 15 vCPU-hours.", "These runs were for 3 cuts of its faces together."]}}